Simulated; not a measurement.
{"formula": "Ca2MoO4", "space_group": "Pbca", "property": "lattice thermal conductivity", "of": {"temperature_K": 600}, "method": {"name": "the phonons' Boltzmann equation with three-phonon, four-phonon and isotope scattering but none by spins, and wave-like tunnelling between branches, on forces from r²SCAN+U", "program": "The DFT code, phono3py 4.13 and FourPhonon 1.3, with our own scripts for the force constants", "known_error": "In our test of r²SCAN near 300 K on 7 crystals with such strongly damped phonons, it was typically a factor of 1.4 from the measured value, and mostly too low. None of those was a metal or a magnet, or held hydrogen."}, "notes": ["The crystal is taken as perfectly ordered, and any mixing of its elements on one kind of site, as in a solid solution, would usually lower the conductivity, and greatly if their masses differ widely.", "The conductivity is a mean over directions, for the perfect lattice as it is at 0 K, whether or not that survives to this temperature.", "The force constants were fitted to the forces in 50 randomly displaced supercells, with Born charges found by perturbation theory with PBEsol+U, on the crystal as relaxed in that, with a U of 4.38 eV on Mo.", "The forces are those of the antiferromagnetic state that was calculated, at 0 K. Heat that the spins carry is left out, and so is their scattering of phonons. That scattering would lower the lattice's part, above all where the spins are disordered. In our test at 300 K, MnF₂, MnO and MnTe, and NiO and Fe₂O₃ with a U, came out at 0.7 to 1.4 times their measured conductivities, but Cr₂O₃ at 3.4 times.", "The strongest bonds set the cubic forces' share, which says little of a loosely held atom.", "The carriers' medians are weighted by the heat that each mode carries, and that of the free path needn't be the product of the other two. These medians follow whichever modes still carry the heat, so more scattering can raise them.", "Branches are counted from the lowest at each wavevector.", "The phonons' mesh has 189 wavevectors, and a listed mode's share of the heat is that of all its equivalent wavevectors together. The modes nearest Γ also stand for the longer waves that the mesh misses, so their shares, and those of the lowest frequencies, depend on the mesh.", "Tunnelling between branches is in the conductivity, and is left out of the shares of the heat and of the medians.", "An element's sites are numbered in the order in which the structure lists them.", "The heat capacity and the diffusivity too are the vibrations' alone.", "Wavevectors q are in the reciprocal axes of the conventional cell.", "The remaining notes are on the crystal's structure and ground state.", "The gap in r²SCAN+U may be too narrow, but a U on Mo or W can also open a gap in a crystal that is really a metal.", "r²SCAN+U can choose the wrong magnetic order, or give one to a crystal that really has none."], "caution": "Some of these results are doubtful; see the notes after them.", "structure": {"cell": {"a": 5.575, "b": 5.692, "c": 11.647}, "sites": [["Ca", "8c", 0.0089, 0.0553, 0.35], ["Mo", "4a", 0, 0, 0], ["O", "8c", 0.0875, 0.0356, 0.8334], ["O", "8c", 0.1971, 0.2103, 0.5333]], "relaxed_in": "r²SCAN+U (U = 2.7 eV on Mo)", "starting_structure": "a calculated one from the Alexandria database"}, "values": {"conductivity_W_per_m_K": 3.2, "conductivity_by_axis_W_per_m_K": {"a": 3.4, "b": 3.2, "c": 2.9}, "isotopically_pure_conductivity_W_per_m_K": 3.2, "conductivity_in_100_nm_grains_W_per_m_K": 2.7, "conductivity_by_axis_within_one_100_nm_grain_W_per_m_K": {"a": 2.9, "b": 2.8, "c": 2.5}, "frequency_below_which_heat_is_carried_in_100_nm_grains_cm-1": {"50%": 85, "90%": 251}, "percent_of_heat_by_the_lowest_three_branches_in_100_nm_grains": 48, "lattice_thermal_diffusivity_mm2_per_s": 1.1, "isochoric_heat_capacity_MJ_per_m3_K": 2.95, "heat_carriers": {"median_free_path_nm": 13, "median_speed_km_per_s": 3.3, "median_lifetime_ps": 3.4, "percent_of_heat_capacity_that_carries_half_the_heat": 0.78}, "frequency_below_which_heat_is_carried_cm-1": {"50%": 79, "90%": 229}, "percent_of_heat_by_frequency_cm-1": {"0 to 50": 29, "50 to 100": 35, "100 to 150": 15, "150 to 200": 8, "200 to 250": 5, "250 to 300": 3, "300 to 350": 1, "over 350": 4}, "percent_of_heat_by_branch": {"1": 17, "2": 21, "3": 16, "4": 5, "5": 12, "6": 3, "7 to 84": 26}, "modes_that_carry_the_most_heat": [{"branch": 5, "at": "q = (1/9, 1/7, 1/3)", "equivalent_wavevectors": 8, "frequency_cm-1": 100, "speed_km_per_s": 6.2, "lifetime_ps": 3.4, "percent_of_heat": 3.9}, {"branch": 3, "at": "q = (1/9, 0, 0)", "equivalent_wavevectors": 2, "frequency_cm-1": 44, "speed_km_per_s": 6.4, "lifetime_ps": 13, "percent_of_heat": 3.6}, {"branch": 3, "at": "q = (1/9, 1/7, 0)", "equivalent_wavevectors": 4, "frequency_cm-1": 75, "speed_km_per_s": 6.4, "lifetime_ps": 4.9, "percent_of_heat": 3.1}, {"branch": 1, "at": "q = (1/9, 0, 0)", "equivalent_wavevectors": 2, "frequency_cm-1": 23, "speed_km_per_s": 3.5, "lifetime_ps": 33, "percent_of_heat": 2.8}, {"branch": 2, "at": "q = (1/9, 1/7, 0)", "equivalent_wavevectors": 4, "frequency_cm-1": 41, "speed_km_per_s": 3.8, "lifetime_ps": 12, "percent_of_heat": 2.6}, {"branch": 3, "at": "q = (0, 1/7, 0)", "equivalent_wavevectors": 2, "frequency_cm-1": 53, "speed_km_per_s": 6.1, "lifetime_ps": 7.3, "percent_of_heat": 2.6}, {"branch": 5, "at": "q = (1/9, 0, 1/3)", "equivalent_wavevectors": 4, "frequency_cm-1": 80, "speed_km_per_s": 6.3, "lifetime_ps": 3.7, "percent_of_heat": 2.6}, {"branch": 5, "at": "q = (0, 1/7, 1/3)", "equivalent_wavevectors": 4, "frequency_cm-1": 88, "speed_km_per_s": 5.9, "lifetime_ps": 4.2, "percent_of_heat": 2.6}], "heat_capacity_weighted_anharmonic_linewidth_percent_of_frequency": 4.6, "cubic_forces_at_classical_thermal_displacements_percent_of_harmonic": 23, "four_phonon_percent_of_heat_carrying_phonons_scattering": 9, "tunnelling_percent_of_conductivity": 26}, "ground_state": {"method": "r²SCAN+U", "program": "dft", "energy_above_hull_meV_per_atom": 22, "magnetic_order": "antiferromagnetic"}, "notes_on_the_results": {"notes": ["The conductivity would be 8% higher without four-phonon scattering, and unchanged in the relaxation-time approximation.", "Our own correction for the longest sound waves, which phono3py's mesh samples poorly, gives 11% of the conductivity.", "The grains' walls are taken to scatter every phonon. The conductivity in grains includes 0.83 W/(m K) of tunnelling, which was calculated again with the walls' scattering added to the modes' widths. The values by axis within one grain include tunnelling.", "Tunnelling isn't calculated again for the mean values without four-phonon scattering and with one isotope of each element, but is held at 0.83 W/(m K).", "By the fitted force constants, the lowest optical mode at Γ is 82 cm⁻¹, moving the atoms mostly along b, with 53% of its kinetic energy on Mo, 24% on O (17% on O2) and 23% on Ca; and the lowest mode of the waves that double the cell, at q = (0, 0, 1/2), is 52 cm⁻¹, moving the atoms mostly along b, with 43% of its kinetic energy on Mo, 32% on Ca and 25% on O (14% on O2 and 11% on O1). A mode can be low because its atoms are heavy, so these shares needn't show which atom is held most loosely.", "At 600 K its phonons are strongly damped. Heat then also shifts their frequencies, which is left out, and can change the value by a third or more.", "A separate calculation of its harmonic spectrum, by frozen waves, found no imaginary mode at its own wavevectors."]}, "run_times": {"this_property": ["Drawing of randomly displaced supercells: 2 s on 4 vCPUs (AMD EPYC).", "r²SCAN+U single point, 54 runs (spin-polarised): from 59 s (84 atoms, 2×2×2 k-mesh) to 7.1 min (140 atoms, 8 k-points) on 16 vCPUs (AMD EPYC), summing to 2.2 h.", "PBEsol+U single point, 2 runs (28 atoms, 24 k-points, spin-polarised): 28 to 34 s each on 4 vCPUs (AMD EPYC).", "PBEsol+U single point (28 atoms, 100 k-points, spin-polarised): 29 s on 16 vCPUs (AMD EPYC).", "PBEsol+U search for the lowest filling of the orbitals (28 atoms, 8 k-points, spin-polarised, light settings): 1.7 min on 4 vCPUs (AMD EPYC).", "PBEsol+U relaxation (28 atoms, 24 k-points, spin-polarised, 7 steps): 27 s on 16 vCPUs (AMD EPYC).", "PBEsol+U single point with band energies, 2 runs (28 atoms, 100 k-points, spin-polarised): 24 s (bands at 10 k-points) and 47 s (bands at 77 k-points) on 16 vCPUs (AMD EPYC).", "PBEsol+U DFPT permittivity and Born charges with their ground state (28 atoms, 48 k-points, 192-point k-mesh for the field's response in a reduced basis, spin-polarised): 8.8 min on 16 vCPUs (AMD EPYC).", "phono3py and FourPhonon, phonon Boltzmann transport with three-phonon scattering and randomly sampled four-phonon processes, after a fit of force constants to given forces (28 atoms, 189 three-phonon q-points): 5.9 min on 16 vCPUs (AMD EPYC).", "Together these used 40 vCPU-hours."]}}